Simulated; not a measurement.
{"series": "A film of a tetragonal (P4mm) perovskite-type crystal (001), 17 cation planes thick, ending in AO, at the polar bulk's lattice, between RuO₂-ended SrRuO₃(001) electrodes, with Sr in place of all the outermost cations at the top face", "what_changes": "the film", "about": "These values are gathered from the members' own records, and the series may have further members that aren't given here. A pair of members is compared in the methods that have both. The methods disagree on it if two put it in opposite orders, each by more than any stated margin, and it's otherwise too close to tell if one is within that margin. Signs are counted likewise. A percentage is null where the mean size is within the margin. Agreement between methods doesn't show that they're right.", "quantities": [{"quantity": "the electron barrier at the top electrode, with the polarisation pointing towards it, with HSE06's band edges, in eV", "methods_and_checks": ["Each is a shorted, periodic stack at 0 K, relaxed in r²SCAN+rVV10 in VASP from one domain, with interfaces that the learned potential PET-MAD proposed. The other methods are single points on that structure. The electrodes are strained onto the film, by amounts and in cells that can differ between members. An alloy is one ordered arrangement. A stack with an electrode of pure Fe, Co or Ni has collinear spin, and any other has no spin, even if it's magnetic. A barrier is the distance from the Fermi level to the film's band edge, extrapolated to its outermost cations along the straight line of the electrostatic potential at its middle's atoms, whose slope is the field. In a polar (001) fluorite that line is fitted with a tail from each face, which falls to 31% a plane, so its field is the one that the middle would have without the faces' distortions. The values with HSE06's edges are r²SCAN+rVV10's, moved by HSE06's shift of the edge in the film's bulk, so for one bulk their changes are r²SCAN+rVV10's own. These ideal interfaces miss our marks against measured ones, which are rough, oxidised and full of defects. Our 52 barriers with HSE06's edges are a mean of 0.6 eV (28%) off, counting three that we couldn't calculate as wholly wrong, and their changes between electrodes 0.47 eV (94%), with 71% of signs right. In GaN the Fermi level always came out too near the valence band, by up to 1.2 eV. In our own tests, HSE06 in the whole stack differed from its edges alone by a mean of 0.15 eV, and by up to 0.7 (25%). An electrode twice as thick moved two stacks' barriers by up to 0.07 eV (3%), and Quantum ESPRESSO matched VASP's PBEsol barriers to a mean of 0.01 eV (under 1%). Faces of nearly the same energy can have very different barriers, and the search can miss a lower one. Between HfO₂, Hf₀.₅Zr₀.₅O₂ and ZrO₂ on one electrode, beyond the usual shift between those films, 30% of the barriers differed by over 0.25 eV (14% of their mean), and the worst by 2.5 eV, which can reverse the change on switching. So such a difference may come from the face that was found, and not from the film or electrode."], "members": [{"member": "BaTiO₃", "note": "Its cell has 16 Å², with an electrode strained by up to 1%. It has doubts on spin and a band edge that may pin a lower method.", "HSE06's edges on r²SCAN+rVV10's line-up": 0.72}, {"member": "PbTiO₃", "note": "Its cell has 15 Å², with an electrode strained by up to 1%. It has doubts on the k-mesh, spin and carriers that may spill into the film in r²SCAN+rVV10. "}]}, {"quantity": "the electron barrier at the top electrode, with the polarisation pointing towards it, in eV", "methods_and_checks": ["Each is a shorted, periodic stack at 0 K, relaxed in r²SCAN+rVV10 in VASP from one domain, with interfaces that the learned potential PET-MAD proposed. The other methods are single points on that structure. The electrodes are strained onto the film, by amounts and in cells that can differ between members. An alloy is one ordered arrangement. A stack with an electrode of pure Fe, Co or Ni has collinear spin, and any other has no spin, even if it's magnetic. A barrier is the distance from the Fermi level to the film's band edge, extrapolated to its outermost cations along the straight line of the electrostatic potential at its middle's atoms, whose slope is the field. In a polar (001) fluorite that line is fitted with a tail from each face, which falls to 31% a plane, so its field is the one that the middle would have without the faces' distortions. These ideal interfaces miss our marks against measured ones, which are rough, oxidised and full of defects. Our 52 barriers with HSE06's edges are a mean of 0.6 eV (28%) off, counting three that we couldn't calculate as wholly wrong, and their changes between electrodes 0.47 eV (94%), with 71% of signs right. In GaN the Fermi level always came out too near the valence band, by up to 1.2 eV. In our own tests, HSE06 in the whole stack differed from its edges alone by a mean of 0.15 eV, and by up to 0.7 (25%). An electrode twice as thick moved two stacks' barriers by up to 0.07 eV (3%), and Quantum ESPRESSO matched VASP's PBEsol barriers to a mean of 0.01 eV (under 1%). Faces of nearly the same energy can have very different barriers, and the search can miss a lower one. Between HfO₂, Hf₀.₅Zr₀.₅O₂ and ZrO₂ on one electrode, beyond the usual shift between those films, 30% of the barriers differed by over 0.25 eV (14% of their mean), and the worst by 2.5 eV, which can reverse the change on switching. So such a difference may come from the face that was found, and not from the film or electrode."], "members": [{"member": "BaTiO₃", "note": "Its cell has 16 Å², with an electrode strained by up to 1%. It has doubts on spin and a band edge that may pin a lower method.", "r²SCAN+rVV10": 0.33, "PBEsol": 0.13, "LDA": 0.08, "RPBE": 0.17, "TASK": 0.47}, {"member": "PbTiO₃", "note": "Its cell has 15 Å², with an electrode strained by up to 1%. It has doubts on the k-mesh, spin and carriers that may spill into the film in r²SCAN+rVV10. ", "r²SCAN+rVV10": -0.29, "PBEsol": -0.32, "LDA": -0.32, "RPBE": -0.31, "TASK": -0.26}], "agreement": {"all methods": {"on_each_member's_sign": {"agree": 2, "disagree": 0}, "on_each_pair's_order": {"agree": 1, "disagree": 0}}, "PBEsol against r²SCAN+rVV10": {"on_each_member's_sign": {"agree": 2, "disagree": 0}, "on_each_pair's_order": {"agree": 1, "disagree": 0}, "mean_difference": -0.115, "mean_absolute_difference_as_percent_of_the_mean_size": 37.1, "mean_absolute_difference_in_changes_between_members_as_percent_of_their_mean_size": 27.4}, "LDA against r²SCAN+rVV10": {"on_each_member's_sign": {"agree": 2, "disagree": 0}, "on_each_pair's_order": {"agree": 1, "disagree": 0}, "mean_difference": -0.14, "mean_absolute_difference_as_percent_of_the_mean_size": 45.2, "mean_absolute_difference_in_changes_between_members_as_percent_of_their_mean_size": 35.5}, "RPBE against r²SCAN+rVV10": {"on_each_member's_sign": {"agree": 2, "disagree": 0}, "on_each_pair's_order": {"agree": 1, "disagree": 0}, "mean_difference": -0.09, "mean_absolute_difference_as_percent_of_the_mean_size": 29.0, "mean_absolute_difference_in_changes_between_members_as_percent_of_their_mean_size": 22.6}, "TASK against r²SCAN+rVV10": {"on_each_member's_sign": {"agree": 2, "disagree": 0}, "on_each_pair's_order": {"agree": 1, "disagree": 0}, "mean_difference": 0.085, "mean_absolute_difference_as_percent_of_the_mean_size": 27.4, "mean_absolute_difference_in_changes_between_members_as_percent_of_their_mean_size": 17.7}}}, {"quantity": "the electron barrier at the top electrode, with the polarisation pointing away from it, with HSE06's band edges, in eV", "methods_and_checks": ["Each is a shorted, periodic stack at 0 K, relaxed in r²SCAN+rVV10 in VASP from one domain, with interfaces that the learned potential PET-MAD proposed. The other methods are single points on that structure. The electrodes are strained onto the film, by amounts and in cells that can differ between members. An alloy is one ordered arrangement. A stack with an electrode of pure Fe, Co or Ni has collinear spin, and any other has no spin, even if it's magnetic. A barrier is the distance from the Fermi level to the film's band edge, extrapolated to its outermost cations along the straight line of the electrostatic potential at its middle's atoms, whose slope is the field. In a polar (001) fluorite that line is fitted with a tail from each face, which falls to 31% a plane, so its field is the one that the middle would have without the faces' distortions. The values with HSE06's edges are r²SCAN+rVV10's, moved by HSE06's shift of the edge in the film's bulk, so for one bulk their changes are r²SCAN+rVV10's own. These ideal interfaces miss our marks against measured ones, which are rough, oxidised and full of defects. Our 52 barriers with HSE06's edges are a mean of 0.6 eV (28%) off, counting three that we couldn't calculate as wholly wrong, and their changes between electrodes 0.47 eV (94%), with 71% of signs right. In GaN the Fermi level always came out too near the valence band, by up to 1.2 eV. In our own tests, HSE06 in the whole stack differed from its edges alone by a mean of 0.15 eV, and by up to 0.7 (25%). An electrode twice as thick moved two stacks' barriers by up to 0.07 eV (3%), and Quantum ESPRESSO matched VASP's PBEsol barriers to a mean of 0.01 eV (under 1%). Faces of nearly the same energy can have very different barriers, and the search can miss a lower one. Between HfO₂, Hf₀.₅Zr₀.₅O₂ and ZrO₂ on one electrode, beyond the usual shift between those films, 30% of the barriers differed by over 0.25 eV (14% of their mean), and the worst by 2.5 eV, which can reverse the change on switching. So such a difference may come from the face that was found, and not from the film or electrode."], "members": [{"member": "BaTiO₃", "note": "Its cell has 16 Å², with an electrode strained by up to 1%. It has doubts on spin and a band edge that may pin a lower method.", "HSE06's edges on r²SCAN+rVV10's line-up": 1.52}, {"member": "PbTiO₃", "note": "Its cell has 15 Å², with an electrode strained by up to 1%. It has doubts on the k-mesh, spin and carriers that may spill into the film in r²SCAN+rVV10. "}]}, {"quantity": "the electron barrier at the top electrode, with the polarisation pointing away from it, in eV", "methods_and_checks": ["Each is a shorted, periodic stack at 0 K, relaxed in r²SCAN+rVV10 in VASP from one domain, with interfaces that the learned potential PET-MAD proposed. The other methods are single points on that structure. The electrodes are strained onto the film, by amounts and in cells that can differ between members. An alloy is one ordered arrangement. A stack with an electrode of pure Fe, Co or Ni has collinear spin, and any other has no spin, even if it's magnetic. A barrier is the distance from the Fermi level to the film's band edge, extrapolated to its outermost cations along the straight line of the electrostatic potential at its middle's atoms, whose slope is the field. In a polar (001) fluorite that line is fitted with a tail from each face, which falls to 31% a plane, so its field is the one that the middle would have without the faces' distortions. These ideal interfaces miss our marks against measured ones, which are rough, oxidised and full of defects. Our 52 barriers with HSE06's edges are a mean of 0.6 eV (28%) off, counting three that we couldn't calculate as wholly wrong, and their changes between electrodes 0.47 eV (94%), with 71% of signs right. In GaN the Fermi level always came out too near the valence band, by up to 1.2 eV. In our own tests, HSE06 in the whole stack differed from its edges alone by a mean of 0.15 eV, and by up to 0.7 (25%). An electrode twice as thick moved two stacks' barriers by up to 0.07 eV (3%), and Quantum ESPRESSO matched VASP's PBEsol barriers to a mean of 0.01 eV (under 1%). Faces of nearly the same energy can have very different barriers, and the search can miss a lower one. Between HfO₂, Hf₀.₅Zr₀.₅O₂ and ZrO₂ on one electrode, beyond the usual shift between those films, 30% of the barriers differed by over 0.25 eV (14% of their mean), and the worst by 2.5 eV, which can reverse the change on switching. So such a difference may come from the face that was found, and not from the film or electrode."], "members": [{"member": "BaTiO₃", "note": "Its cell has 16 Å², with an electrode strained by up to 1%. It has doubts on spin and a band edge that may pin a lower method.", "r²SCAN+rVV10": 1.13, "PBEsol": 0.84, "LDA": 0.8, "RPBE": 0.91, "TASK": 1.36}, {"member": "PbTiO₃", "note": "Its cell has 15 Å², with an electrode strained by up to 1%. It has doubts on the k-mesh, spin and carriers that may spill into the film in r²SCAN+rVV10. ", "r²SCAN+rVV10": 1.68, "PBEsol": 1.3, "LDA": 1.25, "RPBE": 1.38, "TASK": 1.95}], "agreement": {"all methods": {"on_each_member's_sign": {"agree": 2, "disagree": 0}, "on_each_pair's_order": {"agree": 1, "disagree": 0}}, "PBEsol against r²SCAN+rVV10": {"on_each_member's_sign": {"agree": 2, "disagree": 0}, "on_each_pair's_order": {"agree": 1, "disagree": 0}, "mean_difference": -0.335, "mean_absolute_difference_as_percent_of_the_mean_size": 23.8, "mean_absolute_difference_in_changes_between_members_as_percent_of_their_mean_size": 16.4}, "LDA against r²SCAN+rVV10": {"on_each_member's_sign": {"agree": 2, "disagree": 0}, "on_each_pair's_order": {"agree": 1, "disagree": 0}, "mean_difference": -0.38, "mean_absolute_difference_as_percent_of_the_mean_size": 27.0, "mean_absolute_difference_in_changes_between_members_as_percent_of_their_mean_size": 18.2}, "RPBE against r²SCAN+rVV10": {"on_each_member's_sign": {"agree": 2, "disagree": 0}, "on_each_pair's_order": {"agree": 1, "disagree": 0}, "mean_difference": -0.26, "mean_absolute_difference_as_percent_of_the_mean_size": 18.5, "mean_absolute_difference_in_changes_between_members_as_percent_of_their_mean_size": 14.5}, "TASK against r²SCAN+rVV10": {"on_each_member's_sign": {"agree": 2, "disagree": 0}, "on_each_pair's_order": {"agree": 1, "disagree": 0}, "mean_difference": 0.25, "mean_absolute_difference_as_percent_of_the_mean_size": 17.8, "mean_absolute_difference_in_changes_between_members_as_percent_of_their_mean_size": 7.3}}}, {"quantity": "the upward polarisation in the film's middle, as a share of the bulk's at the same strain, after relaxing from the upward state", "methods_and_checks": ["Each is a shorted, periodic stack at 0 K, relaxed in r²SCAN+rVV10 in VASP from one domain, with interfaces that the learned potential PET-MAD proposed. The other methods are single points on that structure. The electrodes are strained onto the film, by amounts and in cells that can differ between members. An alloy is one ordered arrangement. A stack with an electrode of pure Fe, Co or Ni has collinear spin, and any other has no spin, even if it's magnetic. The barriers' changes on switching also miss our mark. Eight are a mean of 0.7 eV (130%) from measured ones, which is worse than guessing no change. SrRuO₃'s screening length on BaTiO₃ is 2.1 and 3.4 times two measured ones. An electrode twice as thick moved two stacks' changes by 0.05 eV (14 and 10%). Faces of nearly the same energy can have very different barriers, and the search can miss a lower one. Between HfO₂, Hf₀.₅Zr₀.₅O₂ and ZrO₂ on one electrode, beyond the usual shift between those films, 30% of the barriers differed by over 0.25 eV (14% of their mean), and the worst by 2.5 eV, which can reverse the change on switching. So such a difference may come from the face that was found, and not from the film or electrode."], "members": [{"member": "BaTiO₃", "note": "Its cell has 16 Å², with an electrode strained by up to 1%. It has doubts on spin and a band edge that may pin a lower method.", "r²SCAN+rVV10": 0.63}, {"member": "PbTiO₃", "note": "Its cell has 15 Å², with an electrode strained by up to 1%. It has doubts on the k-mesh, spin and carriers that may spill into the film in r²SCAN+rVV10. ", "r²SCAN+rVV10": 0.58}]}, {"quantity": "the downward polarisation in the film's middle, as a share of the bulk's at the same strain, after relaxing from the downward state", "methods_and_checks": ["Each is a shorted, periodic stack at 0 K, relaxed in r²SCAN+rVV10 in VASP from one domain, with interfaces that the learned potential PET-MAD proposed. The other methods are single points on that structure. The electrodes are strained onto the film, by amounts and in cells that can differ between members. An alloy is one ordered arrangement. A stack with an electrode of pure Fe, Co or Ni has collinear spin, and any other has no spin, even if it's magnetic. The barriers' changes on switching also miss our mark. Eight are a mean of 0.7 eV (130%) from measured ones, which is worse than guessing no change. SrRuO₃'s screening length on BaTiO₃ is 2.1 and 3.4 times two measured ones. An electrode twice as thick moved two stacks' changes by 0.05 eV (14 and 10%). Faces of nearly the same energy can have very different barriers, and the search can miss a lower one. Between HfO₂, Hf₀.₅Zr₀.₅O₂ and ZrO₂ on one electrode, beyond the usual shift between those films, 30% of the barriers differed by over 0.25 eV (14% of their mean), and the worst by 2.5 eV, which can reverse the change on switching. So such a difference may come from the face that was found, and not from the film or electrode."], "members": [{"member": "BaTiO₃", "note": "Its cell has 16 Å², with an electrode strained by up to 1%. It has doubts on spin and a band edge that may pin a lower method.", "r²SCAN+rVV10": 0.58}, {"member": "PbTiO₃", "note": "Its cell has 15 Å², with an electrode strained by up to 1%. It has doubts on the k-mesh, spin and carriers that may spill into the film in r²SCAN+rVV10. ", "r²SCAN+rVV10": 0.59}]}, {"quantity": "the top electrode's electron barrier with the polarisation pointing away from it, less that with it pointing towards it, in eV", "methods_and_checks": ["Each is a shorted, periodic stack at 0 K, relaxed in r²SCAN+rVV10 in VASP from one domain, with interfaces that the learned potential PET-MAD proposed. The other methods are single points on that structure. The electrodes are strained onto the film, by amounts and in cells that can differ between members. An alloy is one ordered arrangement. A stack with an electrode of pure Fe, Co or Ni has collinear spin, and any other has no spin, even if it's magnetic. A barrier is the distance from the Fermi level to the film's band edge, extrapolated to its outermost cations along the straight line of the electrostatic potential at its middle's atoms, whose slope is the field. In a polar (001) fluorite that line is fitted with a tail from each face, which falls to 31% a plane, so its field is the one that the middle would have without the faces' distortions. A cubic electrode on a perovskite starts from one registry in both polarities, and otherwise each polarity has its own lowest interfaces. A change in their bonding can outweigh the imperfect screening, and reverse the sign. The barriers' changes on switching also miss our mark. Eight are a mean of 0.7 eV (130%) from measured ones, which is worse than guessing no change. SrRuO₃'s screening length on BaTiO₃ is 2.1 and 3.4 times two measured ones. An electrode twice as thick moved two stacks' changes by 0.05 eV (14 and 10%). Faces of nearly the same energy can have very different barriers, and the search can miss a lower one. Between HfO₂, Hf₀.₅Zr₀.₅O₂ and ZrO₂ on one electrode, beyond the usual shift between those films, 30% of the barriers differed by over 0.25 eV (14% of their mean), and the worst by 2.5 eV, which can reverse the change on switching. So such a difference may come from the face that was found, and not from the film or electrode."], "members": [{"member": "BaTiO₃", "note": "Its cell has 16 Å², with an electrode strained by up to 1%. It has doubts on spin and a band edge that may pin a lower method.", "r²SCAN+rVV10": 0.8, "PBEsol": 0.72, "LDA": 0.72, "RPBE": 0.74, "TASK": 0.89}, {"member": "PbTiO₃", "note": "Its cell has 15 Å², with an electrode strained by up to 1%. It has doubts on the k-mesh, spin and carriers that may spill into the film in r²SCAN+rVV10. "}]}, {"quantity": "the top electrode's effective screening length, in Å", "methods_and_checks": ["Each is a shorted, periodic stack at 0 K, relaxed in r²SCAN+rVV10 in VASP from one domain, with interfaces that the learned potential PET-MAD proposed. The other methods are single points on that structure. The electrodes are strained onto the film, by amounts and in cells that can differ between members. An alloy is one ordered arrangement. A stack with an electrode of pure Fe, Co or Ni has collinear spin, and any other has no spin, even if it's magnetic. A barrier is the distance from the Fermi level to the film's band edge, extrapolated to its outermost cations along the straight line of the electrostatic potential at its middle's atoms, whose slope is the field. In a polar (001) fluorite that line is fitted with a tail from each face, which falls to 31% a plane, so its field is the one that the middle would have without the faces' distortions. The effective screening length is ε₀ times the barrier's change on switching, over the displacement field's. A cubic electrode on a perovskite starts from one registry in both polarities, and otherwise each polarity has its own lowest interfaces. A change in their bonding can outweigh the imperfect screening, and reverse the sign. The barriers' changes on switching also miss our mark. Eight are a mean of 0.7 eV (130%) from measured ones, which is worse than guessing no change. SrRuO₃'s screening length on BaTiO₃ is 2.1 and 3.4 times two measured ones. An electrode twice as thick moved two stacks' changes by 0.05 eV (14 and 10%). Faces of nearly the same energy can have very different barriers, and the search can miss a lower one. Between HfO₂, Hf₀.₅Zr₀.₅O₂ and ZrO₂ on one electrode, beyond the usual shift between those films, 30% of the barriers differed by over 0.25 eV (14% of their mean), and the worst by 2.5 eV, which can reverse the change on switching. So such a difference may come from the face that was found, and not from the film or electrode."], "members": [{"member": "BaTiO₃", "note": "Its cell has 16 Å², with an electrode strained by up to 1%. It has doubts on spin and a band edge that may pin a lower method.", "r²SCAN+rVV10": 0.18}, {"member": "PbTiO₃", "note": "Its cell has 15 Å², with an electrode strained by up to 1%. It has doubts on the k-mesh, spin and carriers that may spill into the film in r²SCAN+rVV10. "}]}, {"quantity": "the built-in voltage, as the top's electron barrier less the bottom's at no displacement field, in V", "methods_and_checks": ["Each is a shorted, periodic stack at 0 K, relaxed in r²SCAN+rVV10 in VASP from one domain, with interfaces that the learned potential PET-MAD proposed. The other methods are single points on that structure. The electrodes are strained onto the film, by amounts and in cells that can differ between members. An alloy is one ordered arrangement. A stack with an electrode of pure Fe, Co or Ni has collinear spin, and any other has no spin, even if it's magnetic. A barrier is the distance from the Fermi level to the film's band edge, extrapolated to its outermost cations along the straight line of the electrostatic potential at its middle's atoms, whose slope is the field. In a polar (001) fluorite that line is fitted with a tail from each face, which falls to 31% a plane, so its field is the one that the middle would have without the faces' distortions. The four built-in voltages that we checked against measurements were a mean of 1.3 V (about 190%) off, and two had the wrong sign. Faces of nearly the same energy can have very different barriers, and the search can miss a lower one. Between HfO₂, Hf₀.₅Zr₀.₅O₂ and ZrO₂ on one electrode, beyond the usual shift between those films, 30% of the barriers differed by over 0.25 eV (14% of their mean), and the worst by 2.5 eV, which can reverse the change on switching. So such a difference may come from the face that was found, and not from the film or electrode."], "members": [{"member": "BaTiO₃", "note": "Its cell has 16 Å², with an electrode strained by up to 1%. It has doubts on spin and a band edge that may pin a lower method.", "PBEsol": 0.06, "LDA": 0.06}, {"member": "PbTiO₃", "note": "Its cell has 15 Å², with an electrode strained by up to 1%. It has doubts on the k-mesh, spin and carriers that may spill into the film in r²SCAN+rVV10. "}]}, {"quantity": "the energy polarised upwards less downwards, in J/m²", "methods_and_checks": ["Each is a shorted, periodic stack at 0 K, relaxed in r²SCAN+rVV10 in VASP from one domain, with interfaces that the learned potential PET-MAD proposed. The other methods are single points on that structure. The electrodes are strained onto the film, by amounts and in cells that can differ between members. An alloy is one ordered arrangement. A stack with an electrode of pure Fe, Co or Ni has collinear spin, and any other has no spin, even if it's magnetic. These energies have no measured values to be checked against. Faces of nearly the same energy can have very different barriers, and the search can miss a lower one. Between HfO₂, Hf₀.₅Zr₀.₅O₂ and ZrO₂ on one electrode, beyond the usual shift between those films, 30% of the barriers differed by over 0.25 eV (14% of their mean), and the worst by 2.5 eV, which can reverse the change on switching. So such a difference may come from the face that was found, and not from the film or electrode."], "members": [{"member": "BaTiO₃", "note": "Its cell has 16 Å², with an electrode strained by up to 1%. It has doubts on spin and a band edge that may pin a lower method.", "r²SCAN+rVV10": -0.02, "PBEsol": -0.02}, {"member": "PbTiO₃", "note": "Its cell has 15 Å², with an electrode strained by up to 1%. It has doubts on the k-mesh, spin and carriers that may spill into the film in r²SCAN+rVV10. ", "r²SCAN+rVV10": -0.1, "PBEsol": -0.09, "LDA": -0.14}]}]}